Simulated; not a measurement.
{"formula": "LaMgPd4Ga2", "space_group": "R-3m", "property": "orbital make-up of the electronic states", "method": {"name": "r²SCAN, with Löwdin's projections of the states", "program": "our DFT code", "known_error": "In our tests on 61 crystals, our DFT code and VASP agreed within 0.05 eV on a centre and 1 point on a share nine times in ten, but another choice of orbitals often changes a share by 10 to 60% of itself, and typically moves a centre by 0.1 eV, or by 0.3 for an early metal's d and 0.7 for a metal's p."}, "notes": ["Our DFT code projects the states on free atoms' orbitals, made orthogonal by Löwdin's method, and our own script averages over energy, so counts and shares are approximate.", "A shell's centre is the mean energy of the middle 80% of its filled states, over all its element's atoms, and its marks are the means around their 10% and 90% points. Its count includes its share of the bonds, so a formally empty shell has one too.", "Energies are from the Fermi level, and states are counted down to −12 eV, or −17 for La 5d, Ga 4s and Ga 4p. A shell may have gaps between its marks, so its centre is a mean and needn't be a level. Weight in a distant band can pull a mark far out, and the centre too.", "Densities of states are of both spins, and are converged to about 5%, except beside narrow peaks and in dips. Those at the Fermi level are averaged over about 0.1 eV, so beside a steep edge they take in its tail.", "The rest of the states lies in shells that aren't named, such as most elements' outer s, or in no orbital, as between the atoms. Most metals' empty p shells aren't projected on, so their neighbours' counts and shares take in part of that weight.", "The d shell of La is wide enough to take in part of the neighbours' states, so its weight in the filled states and at the Fermi level can be too high.", "The f shell of La is empty in the free atom, so its count is mixed in from other states, and its weight in the filled states and at the Fermi level depends much on the projection."], "structure": {"cell": {"a": 4.325, "c": 26.448}, "sites": [["La", "3a", 0, 0, 0], ["Mg", "3b", 0, 0, 0.5], ["Pd", "6c", 0, 0, 0.1317], ["Pd", "6c", 0, 0, 0.4032], ["Ga", "6c", 0, 0, 0.2366]], "relaxed_in": "r²SCAN", "starting_structure": "a calculated one from the Alexandria database"}, "values": {"filled_shells": {"La 5d": {"electrons_per_atom": 2.0, "centre_eV": -2.17, "lower_mark_eV": -5.4, "upper_mark_eV": -0.3}, "La 4f": {"electrons_per_atom": 0.2, "centre_eV": -1.99, "lower_mark_eV": -4.3, "upper_mark_eV": -0.2}, "Pd 4d": {"electrons_per_atom": 9.4, "centre_eV": -3.45, "lower_mark_eV": -4.9, "upper_mark_eV": -2.2}, "Ga 4s": {"electrons_per_atom": 1.2, "centre_eV": -6.89, "lower_mark_eV": -8.4, "upper_mark_eV": -1.8}, "Ga 4p": {"electrons_per_atom": 2.3, "centre_eV": -3.14, "lower_mark_eV": -5.5, "upper_mark_eV": -0.4}}, "states_at_the_fermi_level_per_eV_per_atom": 0.44, "mean_states_per_eV_per_atom_in_ranges_from_the_fermi_level": {"−1.5 to 0 eV": 0.38, "−0.3 to 0 eV": 0.4, "0 to 0.3 eV": 0.47, "0 to 1.5 eV": 0.48}, "shares_at_the_fermi_level_percent": {"Ga 4p": 28, "La 5d": 24, "Pd 4d": 23, "Ga 4s": 4, "La 4f": 2, "the rest": 19}, "states_at_the_fermi_level_per_eV_per_atom_of_its_element": {"La 5d": 0.82, "La 4f": 0.08, "Pd 4d": 0.2, "Ga 4s": 0.071, "Ga 4p": 0.49}}, "ground_state": {"method": "r²SCAN", "program": "our DFT code", "energy_above_hull_meV_per_atom": 51, "magnetic_order": "none"}, "notes_on_the_results": {"notes": ["Within 1.5 eV of the Fermi level the density of states, per eV and atom and averaged over about 0.1 eV, is highest (0.56) at −0.45 eV. Within 1.5 eV of the Fermi level it is lowest (0.25) at −1.35 eV."]}, "run_times": {"this_property": ["Our DFT code, r²SCAN single point with density of states (8 atoms, 10×10×10 k-mesh, 18×18×18 k-mesh for the density of states): 32 s on 16 vCPUs (AMD EPYC)."]}}